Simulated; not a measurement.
{"material": "amorphous SiO₂/largely crystalline HfO₂ with an oxide layer of 50% Gd and 50% Ta", "family": "dipole layers between amorphous silica and largely crystalline hafnia", "design": {"dopant": "Gd", "codopant": "Ta", "share": 50}, "added_cations_1e14_per_cm2": {"Gd": 3.63, "Ta": 3.63}, "method": "Learned potentials made this structure. NEP89 quenched the two films, and PET-MAD relaxed them, and then, with every mass set to 25 u, melted the middle of the stack at 5000 K, held it at 3200 K for 4.5 ps, cooled it to 1400 K in 9 ps and then to 100 K, and relaxed it. r²SCAN in VASP at 420 eV (PAW, Γ point, dipole correction) then relaxed it for up to 12 steps, towards 0.12 eV/Å. Atoms tagged 0 stayed where the potentials put them, and those tagged 2 moved as one body. A threshold shift is the vacuum step of a blank, which is the same stack with a layer of HfO₂, less this stack's. The learned potential is poor for open 4f shells, so it melted Y in place of Gd, and only the DFT relaxation tells the two apart. There Gd is trivalent, with its 4f electrons held in the core, so their levels are left out of the gap. Our DFT code has no PAW file of Eu, Gd or Yb with 4f in the core, so VASP calculated these cells. The undoped ones are our DFT code's.", "check_against_measurements": "This method missed its check: for six elements, differences between mean shifts were 0.32 V off, where 0.25 was allowed and predicting no change gives 0.44. That supports a large change's direction, and not its size. The other quantities are unchecked. Measured with Gd alone, in other stacks: about −0.35 V from a cap of unknown dose, though +0.11 V without the gate's silicon overlayer (Caraveo-Frescas et al., Applied Physics Letters, 2012).", "limits": "There is no silicon channel, gate metal or fixed charge, and the layer was put at the interface by hand. The potentials have no explicit long-range electrostatics. PET-MAD's energies favour large dipoles more than r²SCAN's do, so it probably exaggerates differences between layers. The slab's free faces can set its gap. The melt's height is fixed by an assumed volume for each oxide, which the added thickness mostly repeats.", "note": "This is one small glass. Its step scatters from glass to glass by 0.6 to 1.2 V, depending on the layer, so only the mean of many is a prediction. A state's shares are of its weight inside VASP's PAW spheres, and another division would give other shares.", "zero_of_the_shifts": "The blank only adds HfO₂ to HfO₂, which should shift nothing, yet its vacuum step lies 0.26 ± 0.05 V from that of the stack with no layer, for an unknown cause. So the zero of these shifts is unsure by about that much, and those from the blank were mostly more negative than the measured ones. This layer's mean shift is negative from the blank and positive from the stack with no layer, so the calculation doesn't show which way it moves a threshold.", "threshold_shift_of_all_cells_V": {"mean": -0.164, "standard_error": 0.07, "cells": 128, "mean_from_the_stack_with_no_layer": 0.1}, "r2SCAN": {"vacuum_step_hafnia_less_silica_eV": -0.63, "slab_gap_eV": 4.182, "highest_filled_state_shares": {"Si": 0.0, "O": 0.95, "Hf": 0.05, "Ta": 0.0, "Gd": 0.0}, "lowest_empty_state_shares": {"Si": 0.0, "O": 0.17, "Hf": 0.09, "Ta": 0.69, "Gd": 0.04}, "threshold_shift_V": -0.611, "largest_force_left_eV_per_angstrom": 0.137, "dopants": {"Gd": {"effective_coordination_number": 5.49, "oxygen_bond_angstrom": 2.298, "share_of_its_oxygens_on_Si": 0.35, "share_of_its_oxygens_on_Hf": 0.45}, "Ta": {"effective_coordination_number": 4.73, "oxygen_bond_angstrom": 1.927, "share_of_its_oxygens_on_Si": 0.11, "share_of_its_oxygens_on_Hf": 0.56}}, "Si_O_Si_bridges": 45, "oxygens_on_one_Si": 6, "O_O_bonds": 0}, "structure_from_the_learned_potentials": {"cell_angstrom": [10.5, 10.5, 29.0], "elements": "Si Si O O O O Si Si O Si Si Si O O Si O O O O O Si Si Si O Si Si O O Si Si O Si O O O O O Si Si O O O O O O O O O O O Si O Si O O O Si O O O Si O O O O O O O O Si Si O O O O O Hf Hf Hf O O O Hf O O O O O Hf O Hf O Hf O O O O Hf O O Hf O Hf Hf Hf O O Hf Hf O Hf O O O O O Hf O O O O O Hf Hf Hf O Hf O Hf O O O O O O Hf O O O O O Hf O Hf O O O O O O O Ta Ta Ta Ta O Gd O O Gd O O Gd O O O Gd O", "tags": "111011101000100000101010100111110001000011100110010010100101111001100101112111111212122221212121122212221112112222121112212121122211112222221121111111111111111111111111", "positions_angstrom": [[1.884, 0.153, 12.147], [8.189, 1.002, 8.999], [1.961, 5.702, 9.345], [2.651, 1.291, 7.009], [2.444, 9.705, 13.34], [8.32, 9.159, 11.964], [4.549, 6.857, 11.258], [8.625, 1.405, 5.9], [0.477, 5.651, 12.589], [2.862, 2.906, 6.94], [1.826, 6.92, 8.293], [10.411, 3.842, 5.85], [3.643, 6.591, 12.54], [6.499, 3.457, 7.173], [7.624, 4.631, 7.217], [4.256, 3.054, 6.018], [7.015, 5.874, 6.393], [8.949, 10.359, 5.477], [6.08, 7.341, 11.903], [7.37, 8.236, 5.352], [9.281, 10.453, 11.612], [3.783, 0.12, 7.047], [3.116, 4.628, 9.728], [3.461, 9.398, 6.016], [7.65, 7.719, 11.464], [7.291, 8.768, 8.558], [8.755, 1.414, 7.543], [9.049, 4.033, 13.307], [8.633, 2.425, 13.514], [7.894, 3.957, 10.113], [8.848, 1.313, 12.385], [6.144, 3.758, 12.802], [2.096, 7.242, 5.147], [6.136, 8.044, 7.668], [7.091, 1.838, 5.414], [4.691, 3.067, 12.537], [9.135, 4.276, 6.763], [0.604, 6.722, 5.634], [6.324, 7.329, 6.204], [3.176, 3.6, 8.398], [2.292, 1.683, 12.542], [0.313, 10.273, 12.092], [7.722, 2.392, 9.684], [7.843, 4.937, 8.781], [9.776, 2.42, 5.268], [7.575, 7.888, 9.863], [1.72, 8.322, 9.129], [1.421, 3.504, 6.433], [3.222, 7.095, 7.469], [9.343, 4.304, 10.779], [3.409, 7.758, 5.991], [8.639, 8.682, 7.599], [9.54, 5.169, 12.16], [4.869, 7.239, 5.483], [4.1, 8.149, 10.372], [10.0, 7.893, 5.369], [8.78, 8.806, 5.95], [2.556, 10.258, 10.752], [7.026, 10.352, 8.806], [6.797, 4.126, 11.329], [3.076, 3.121, 12.488], [8.538, 6.476, 11.992], [2.665, 3.794, 11.064], [5.224, 0.85, 6.822], [3.758, 9.966, 8.508], [2.654, 3.902, 13.917], [4.43, 5.54, 10.212], [0.204, 5.249, 5.013], [0.657, 6.54, 7.251], [3.031, 9.146, 9.683], [5.748, 2.313, 6.301], [9.25, 0.293, 10.021], [3.44, 7.737, 18.202], [6.174, 2.446, 20.337], [7.85, 2.49, 23.981], [8.937, 2.51, 20.13], [7.316, 6.032, 18.481], [4.771, 4.218, 19.872], [4.883, 7.84, 19.789], [6.856, 5.836, 16.466], [6.225, 4.224, 18.547], [2.6, 5.995, 23.975], [10.02, 7.664, 19.766], [10.291, 2.493, 23.924], [6.42, 0.676, 18.471], [7.852, 5.989, 23.976], [2.593, 9.494, 23.979], [10.245, 7.746, 21.967], [8.996, 7.742, 23.554], [0.898, 6.024, 20.241], [6.409, 9.49, 22.454], [0.921, 2.464, 20.314], [8.997, 0.739, 23.556], [6.934, 2.392, 16.662], [7.522, 4.237, 22.164], [6.1, 6.084, 20.262], [8.842, 5.985, 19.943], [3.743, 0.741, 23.554], [4.996, 0.74, 21.969], [7.525, 0.738, 22.168], [2.209, 2.479, 18.687], [4.996, 7.739, 21.967], [3.744, 7.743, 23.551], [3.746, 4.242, 23.556], [10.043, 0.731, 19.857], [6.028, 9.497, 20.41], [1.776, 2.43, 16.466], [1.16, 5.995, 22.448], [7.822, 9.47, 17.842], [6.359, 7.91, 18.377], [6.41, 5.989, 22.453], [7.524, 7.741, 22.166], [4.996, 4.24, 21.971], [10.247, 0.741, 21.968], [3.604, 5.874, 19.841], [10.292, 5.994, 23.921], [2.25, 5.95, 18.361], [8.904, 9.464, 19.658], [3.636, 2.482, 20.093], [2.274, 7.745, 22.16], [2.275, 0.744, 22.163], [4.014, 1.082, 17.932], [6.409, 2.487, 22.454], [7.489, 2.547, 18.694], [1.157, 9.495, 22.449], [8.96, 1.025, 18.053], [4.916, 0.698, 19.886], [10.288, 9.495, 23.924], [1.16, 2.493, 22.451], [2.598, 2.494, 23.98], [4.002, 7.786, 15.07], [9.417, 9.465, 16.507], [8.701, 4.164, 18.075], [0.88, 9.387, 20.245], [5.034, 9.49, 23.922], [8.997, 4.238, 23.552], [5.04, 2.49, 23.928], [5.042, 5.994, 23.927], [7.845, 9.49, 23.987], [2.274, 4.243, 22.164], [3.489, 4.017, 17.93], [10.045, 4.278, 19.815], [10.246, 4.239, 21.966], [2.112, 9.282, 18.533], [7.012, 2.606, 13.615], [4.604, 2.732, 15.712], [3.586, 9.627, 19.858], [2.512, 5.518, 16.144], [1.075, 0.725, 18.449], [1.902, 9.818, 16.512], [0.902, 7.617, 18.223], [3.039, 3.668, 15.913], [5.508, 1.089, 16.614], [9.692, 7.515, 15.845], [3.041, 9.353, 15.08], [4.302, 0.154, 15.286], [2.013, 6.235, 13.934], [6.583, 10.056, 16.284], [8.8, 7.485, 17.829], [8.142, 4.222, 15.789], [1.032, 4.202, 18.45], [9.811, 5.658, 15.91], [6.126, 6.937, 14.737], [9.298, 2.105, 14.948], [0.84, 7.854, 14.941], [6.17, 5.009, 13.819], [10.448, 0.849, 16.404], [8.221, 7.635, 14.744]]}, "structure_after_r2SCAN": {"cell_angstrom": [10.5, 10.5, 29.0], "elements": "Si Si O O O O Si Si O Si Si Si O O Si O O O O O Si Si Si O Si Si O O Si Si O Si O O O O O Si Si O O O O O O O O O O O Si O Si O O O Si O O O Si O O O O O O O O Si Si O O O O O Hf Hf Hf O O O Hf O O O O O Hf O Hf O Hf O O O O Hf O O Hf O Hf Hf Hf O O Hf Hf O Hf O O O O O Hf O O O O O Hf Hf Hf O Hf O Hf O O O O O O Hf O O O O O Hf O Hf O O O O O O O Ta Ta Ta Ta O Gd O O Gd O O Gd O O O Gd O", "tags": "111011101000100000101010100111110001000011100110010010100101111001100101112111111212122221212121122212221112112222121112212121122211112222221121111111111111111111111111", "positions_angstrom": [[1.81, 0.104, 12.058], [8.178, 0.995, 8.98], [1.931, 5.707, 9.339], [2.651, 1.291, 7.009], [2.357, 9.501, 13.106], [8.277, 9.153, 11.91], [4.519, 6.842, 11.242], [8.625, 1.405, 5.9], [0.416, 5.618, 12.394], [2.862, 2.906, 6.94], [1.826, 6.92, 8.293], [10.411, 3.842, 5.85], [3.766, 6.535, 12.615], [6.499, 3.457, 7.173], [7.624, 4.631, 7.217], [4.256, 3.054, 6.018], [7.015, 5.874, 6.393], [8.949, 10.359, 5.477], [6.048, 7.353, 11.842], [7.37, 8.236, 5.352], [9.231, 10.434, 11.534], [3.783, 0.12, 7.047], [3.061, 4.611, 9.717], [3.461, 9.398, 6.016], [7.628, 7.705, 11.432], [7.291, 8.768, 8.558], [8.755, 1.414, 7.543], [8.913, 4.023, 13.181], [8.486, 2.419, 13.341], [7.824, 3.918, 10.062], [8.774, 1.312, 12.238], [5.993, 3.716, 12.642], [2.096, 7.242, 5.147], [6.136, 8.044, 7.668], [7.091, 1.838, 5.414], [4.539, 3.047, 12.406], [9.135, 4.276, 6.763], [0.604, 6.722, 5.634], [6.324, 7.329, 6.204], [3.176, 3.6, 8.398], [2.198, 1.614, 12.517], [0.238, 10.25, 12.05], [7.647, 2.358, 9.645], [7.843, 4.937, 8.781], [9.776, 2.42, 5.268], [7.563, 7.865, 9.834], [1.679, 8.334, 9.088], [1.421, 3.504, 6.433], [3.222, 7.095, 7.469], [9.283, 4.209, 10.712], [3.409, 7.758, 5.991], [8.639, 8.682, 7.599], [9.466, 5.125, 12.05], [4.869, 7.239, 5.483], [3.981, 8.139, 10.416], [10.0, 7.893, 5.369], [8.78, 8.806, 5.95], [2.458, 10.324, 10.63], [7.026, 10.352, 8.806], [6.669, 4.127, 11.2], [2.925, 3.078, 12.412], [8.481, 6.43, 11.89], [2.527, 3.748, 10.988], [5.224, 0.85, 6.822], [3.758, 9.966, 8.508], [2.432, 3.906, 13.757], [4.366, 5.527, 10.216], [0.204, 5.249, 5.013], [0.657, 6.54, 7.251], [2.98, 9.158, 9.655], [5.748, 2.313, 6.301], [9.265, 0.267, 9.946], [2.943, 7.703, 17.974], [5.69, 2.402, 20.014], [7.33, 2.448, 23.667], [8.449, 2.478, 19.855], [6.847, 6.005, 18.218], [4.307, 4.168, 19.568], [4.408, 7.805, 19.496], [6.446, 5.855, 16.22], [5.789, 4.199, 18.265], [2.081, 5.952, 23.66], [9.518, 7.621, 19.48], [9.772, 2.451, 23.609], [6.02, 0.611, 18.188], [7.332, 5.946, 23.662], [2.074, 9.452, 23.664], [9.726, 7.703, 21.653], [8.477, 7.7, 23.239], [0.4, 6.001, 19.933], [5.89, 9.448, 22.139], [0.411, 2.445, 20.03], [8.478, 0.697, 23.241], [6.546, 2.357, 16.383], [7.003, 4.194, 21.85], [5.596, 6.05, 19.962], [8.356, 5.948, 19.676], [3.224, 0.699, 23.24], [4.476, 0.698, 21.655], [7.005, 0.695, 21.853], [1.752, 2.433, 18.469], [4.477, 7.697, 21.652], [3.224, 7.701, 23.236], [3.227, 4.2, 23.241], [9.548, 0.705, 19.58], [5.546, 9.452, 20.105], [1.401, 2.366, 16.257], [0.641, 5.953, 22.133], [7.37, 9.412, 17.572], [5.896, 7.879, 18.105], [5.89, 5.947, 22.138], [7.004, 7.699, 21.851], [4.476, 4.198, 21.656], [9.728, 0.699, 21.654], [3.118, 5.801, 19.54], [9.773, 5.952, 23.606], [1.752, 5.93, 18.105], [8.435, 9.43, 19.374], [3.156, 2.434, 19.857], [1.754, 7.703, 21.845], [1.756, 0.702, 21.848], [3.64, 1.094, 17.674], [5.89, 2.445, 22.14], [7.043, 2.523, 18.401], [0.638, 9.452, 22.134], [8.531, 1.005, 17.792], [4.475, 0.661, 19.585], [9.768, 9.452, 23.609], [0.641, 2.451, 22.136], [2.079, 2.452, 23.665], [3.616, 7.685, 15.037], [9.019, 9.406, 16.303], [8.264, 4.138, 17.825], [0.38, 9.318, 19.972], [4.515, 9.448, 23.607], [8.478, 4.196, 23.237], [4.521, 2.448, 23.613], [4.523, 5.952, 23.612], [7.326, 9.448, 23.672], [1.755, 4.201, 21.85], [3.108, 3.911, 17.709], [9.566, 4.24, 19.52], [9.727, 4.197, 21.651], [1.624, 9.238, 18.321], [6.865, 2.54, 13.384], [4.234, 2.634, 15.408], [3.122, 9.622, 19.565], [2.104, 5.45, 15.977], [0.645, 0.686, 18.265], [1.496, 9.833, 16.359], [0.407, 7.576, 17.909], [2.697, 3.591, 15.775], [5.12, 1.03, 16.342], [9.39, 7.505, 15.657], [2.614, 9.216, 14.956], [3.873, 0.041, 15.12], [1.874, 6.23, 13.817], [6.227, 9.996, 15.98], [8.343, 7.445, 17.579], [7.751, 4.239, 15.504], [0.612, 4.157, 18.202], [9.498, 5.656, 15.743], [5.761, 6.958, 14.445], [9.047, 2.111, 14.8], [0.611, 7.886, 14.78], [6.081, 4.929, 13.695], [10.082, 0.789, 16.184], [7.949, 7.589, 14.504]]}, "run_times": ["melt and quench of 2 cells with the learned potential PET-MAD, 64 runs (168 atoms): 2,312 to 5,656 s each on 4 vCPUs (AMD EPYC, Intel Xeon).", "r²SCAN relaxation in VASP, 128 runs (168 atoms): 1,260 to 5,704 s each on 16 vCPUs (AMD EPYC, Intel Xeon).", "HSE06 single point in VASP, 4 runs (168 atoms): 2,047 to 4,325 s each on 16 vCPUs (AMD EPYC)."]}